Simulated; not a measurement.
{"formula": "C6H7NO6S2", "space_group": "P-1", "property": "refractive index and optical absorption", "method": {"name": "r²SCAN+rVV10 by independent particles, moved to HSE06's gap, without excitons, local fields, phonons or spin–orbit coupling", "program": "dft", "known_error": "In our tests on three crystals of molecules or rare-gas atoms the refractive index was 6 to 9% too high, partly because their relaxed cells are denser than the measured ones."}, "notes": ["Local fields, which are strong in a molecule or a molecular ion, would lower the index most along its bonds, and can halve the birefringence, though they hardly changed a carbonate's.", "The onsets rest on HSE06's gap, which is too narrow in such crystals, and leave out excitons, which lower a real edge and so take back much of that error, or reverse it. In our two tests, that gap lay 0.3 and 0.4 eV above the measured edge of absorption.", "Coordinates of k are in the reciprocal axes of the conventional cell.", "The remaining notes are on the crystal's structure and ground state.", "In a crystal of molecules, the gap in r²SCAN+rVV10 was typically 35 to 45% narrower than by G₀W₀ in our tests."], "values": {"refractive_index_at_long_wavelengths": 1.75, "electronic_permittivity": 3.05, "refractive_index_at_589_nm": 1.78, "refractive_index_at_589_nm_by_polarisation": {"at 21° from a": 1.65, "at 29° from c": 1.84, "at 37° from b": 1.85}, "birefringence_at_long_wavelengths": 0.163, "birefringence_at_589_nm": 0.192, "abbe_number": 29, "onset_of_direct_absorption_at_1_per_μm_eV": 5.02, "onset_above_band_gap_eV": 0.05, "onset_of_direct_absorption_at_10_per_μm_eV": 5.17, "direct_absorption_at_589_nm_per_μm": 0, "efficiency_of_an_ideal_solar_cell_0.5_μm_thick_by_direct_absorption_percent": 0.0}, "structure": {"cell": {"a": 7.128, "b": 8.116, "c": 8.27, "alpha": 93.73, "beta": 107.46, "gamma": 92.96}, "sites": [["C", "2i", 0.1737, 0.2807, 0.4203], ["C", "2i", 0.199, 0.3234, 0.5906], ["C", "2i", 0.206, 0.3982, 0.3138], ["C", "2i", 0.2556, 0.4884, 0.6512], ["C", "2i", 0.2625, 0.5622, 0.3733], ["C", "2i", 0.2854, 0.6059, 0.5443], ["H", "2i", 0.177, 0.231, 0.6732], ["H", "2i", 0.2915, 0.6523, 0.2912], ["H", "2i", 0.279, 0.5242, 0.7846], ["H", "2i", 0.2895, 0.7775, 0.0224], ["H", "2i", 0.3304, 0.7329, 0.5946], ["H", "2i", 0.4253, -0.0129, 0.1696], ["H", "2i", 0.5105, 0.7707, 0.0363], ["O", "2i", 0.0335, 0.6822, 0.9978], ["O", "2i", 0.1169, 0.928, 0.7678], ["O", "2i", 0.1842, 0.9521, 0.4066], ["O", "2i", 0.3216, 0.3705, 0.037], ["O", "2i", 0.4049, 0.1, 0.2192], ["O", "2i", 0.4216, 0.806, 0.0982], ["N", "2i", 0.2004, 0.1099, 0.149], ["S", "2i", 0.0925, 0.0828, 0.312], ["S", "2i", 0.1684, 0.3134, 0.1036]], "relaxed_in": "r²SCAN+rVV10", "starting_structure": "a measured one from the Crystallography Open Database"}, "ground_state": {"method": "r²SCAN+rVV10", "program": "dft", "energy_above_hull_meV_per_atom": 357, "magnetic_order": "none"}, "notes_on_the_results": {"notes": ["Every transition is moved up by 0.81 eV, which makes the least direct gap 4.98 eV, as in HSE06. That is also its band gap, to within 0.02 eV.", "The transition across r²SCAN+rVV10's least direct gap, at the zone-boundary point k = (0.5, −0.5, 0), is forbidden or nearly so: its Kane energy 2|p|²/m is under 0.01 eV. The first transition at that point whose mean Kane energy is 1 eV or more lies 0.37 eV higher.", "Some polarisation reaches 1 per μm at 5.00 eV, and at 5.25 eV all of them do, a spread of 0.25 eV. The first polarisation lies at 41° from c and the last at 21° from a, 86° apart.", "Up to 12 eV, the mean ε₂, smoothed by 0.1 eV, has peaks of 5.8 at 5.8 eV, 1.6 at 7.7 eV, 2.7 at 9.3 eV and 2.5 at 10.9 eV."]}, "run_times": {"this_property": ["HSE06 single point with band energies (44 atoms, 18 k-points, bands at 6 k-points): 27 s on 16 vCPUs (AMD EPYC).", "r²SCAN+rVV10 single point with independent-particle optics (44 atoms, 36 k-points, 193 bands, k·p interpolation between the k-points): 32 s on 16 vCPUs (AMD EPYC).", "r²SCAN+rVV10 single point with independent-particle optics (44 atoms, 36 k-points, 1 k-point for the optics, 68 empty bands): 26 s on 16 vCPUs (AMD EPYC).", "Together these used 23 vCPU-minutes."]}}